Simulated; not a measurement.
{"formula": "Pu3O8", "space_group": "Cmcm", "property": "magnetic ground state among collinear orders", "method": {"name": "r²SCAN", "program": "dft", "known_error": "On compounds of Ce, Yb and the actinides in our tests, it told rightly whether a magnet has a net moment or is an antiferromagnet in 29 of 41, and gave moments to 30 of 43 that have no magnetic order."}, "notes": ["The moments are spins alone, and a site's is that within a sphere whose radius is about 0.4 of its atom's shortest bond.", "A label such as Pu1 counts that element's sites, in the structure's order.", "The values with spin–orbit coupling rest on a further run, with no atom moved and the spins started along c. All the others leave it out. A small change in an actinide's spin doesn't show that the coupling matters little.", "A partly filled 5f shell has several states in r²SCAN, and a calculation can end in one that is up to 0.1 eV per atom above the lowest, with another gap and another ranking of the magnetic orders.", "The moments on plutonium are the spins alone, without the orbital moment, which opposes the spin and is usually as large or larger. The real moments on plutonium, and their order, may be quite different, or they may vanish.", "r²SCAN puts the filled 5f levels of plutonium too high and the empty ones too low, so the real gap may be much wider than r²SCAN's, as it was by 1.5 to 2 eV in our tests of three dioxides."], "caution": "Some of these results are doubtful; see the notes after them.", "values": {"magnetic_order": "ferromagnetic", "kind_of_order_is_decided_in_this_method": false, "net_moment_μB_per_formula_unit": 8.0, "magnetisation_T": 0.55, "site_moments_μB": {"Pu1": 2.76, "Pu2": 2.12, "Pu3": 2.44, "O1": -0.2, "O2": -0.18, "O3": -0.14, "O4": -0.14, "O5": -0.13}, "with_spin_orbit": {"sizes_of_spin_moments_μB": {"Pu": {"from": 1.95, "to": 2.6}, "O": 0.13}, "net_spin_moment_μB_per_formula_unit": 7.62}, "without_it_on_the_same_k_points": {"sizes_of_spin_moments_μB": {"Pu": {"from": 2.12, "to": 2.76}, "O": 0.15}, "net_spin_moment_μB_per_formula_unit": 8.0}, "list_of_orders": [{"order": "parallel spins", "energy_meV_per_magnetic_atom": 0}, {"order": "spins opposed in none of the Pu1–Pu3 pairs at 3.94 Å, half of the Pu2–Pu3 pairs at 4.15 Å, half of the Pu1–Pu1 pairs at 4.15 Å and none of the Pu1–Pu2 pairs at 4.16 Å", "energy_meV_per_magnetic_atom": 2.8}, {"order": "spins opposed in all of the Pu1–Pu3 pairs at 3.94 Å, none of the Pu2–Pu3 pairs at 4.15 Å, none of the Pu1–Pu1 pairs at 4.15 Å and all of the Pu1–Pu2 pairs at 4.16 Å", "energy_meV_per_magnetic_atom": 3.2}]}, "structure": {"cell": {"a": 7.282, "b": 11.192, "c": 8.279}, "sites": [["Pu", "4c", 0, 0.0127, 0.25], ["Pu", "4c", 0, 0.3322, 0.25], ["Pu", "4c", 0, 0.6471, 0.25], ["O", "4a", 0, 0, 0], ["O", "4c", 0, 0.8402, 0.25], ["O", "8f", 0, 0.3501, 0.5261], ["O", "8g", 0.173, 0.1945, 0.25], ["O", "8g", 0.1756, 0.4669, 0.25]], "relaxed_in": "r²SCAN", "starting_structure": "a guess, made by putting other elements into another crystal's structure, and relaxing or resizing it with learned potentials"}, "ground_state": {"method": "r²SCAN", "program": "dft", "energy_above_hull_meV_per_atom": 110}, "notes_on_the_results": {"notes": ["By their coarse meshes of k-points, the list's energies can be several meV off.", "Learned potentials relaxed some other structures of this formula and put them higher, and DFT didn't calculate them, so one may still be lower.", "The magnetic order is undecided, since the lowest states are too close to rank with confidence. One of them has opposed spins and no net moment, and the values are for another. The pairs that O bridges at over 140° are Pu–O–Pu at 4.09 to 4.19 Å (142 to 180°).", "This is the lowest state found from 38 collinear starts. The list's distances and energies, per Pu, are from rougher runs with fewer k-points, on the structure relaxed from parallel spins. With the two compared states relaxed and with the full k-points, the best other state (spins opposed in all of the Pu1–Pu3 pairs at 3.94 Å, none of Pu2–Pu3 at 4.15 Å, none of Pu1–Pu1 at 4.15 Å and all of Pu1–Pu2 at 4.16 Å) lies 2.7 meV per Pu higher. The gap depends on the order: in r²SCAN and on the same k-points, another state, with opposed spins and no net moment, has a gap of 0.21 eV. The list leaves out further states, from +4.1 up."]}}